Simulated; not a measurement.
{"material": "amorphous Al₇₄Si₂₆ oxide", "family": "silicate glasses and oxynitrides", "design": {"base": "Al", "second": "Si", "second_percent": 26, "third": null, "third_percent": 0, "fourth": null, "fourth_percent": 0, "nitrogen": 0}, "nominal_atomic_percent": {"Al": 28.14, "O": 61.98, "Si": 9.89}, "method": "One cell of this glass, which learned potentials quenched from the melt and DFT then relaxed. One cell's values scatter about the glass's. Springs kept the hot anions from pairing. So fast a quench leaves more disorder than a real glass has, and the composition may really crystallise or unmix. VASP then calculated the cells in r²SCAN+rVV10 at one k-point, without spin. A cell counts as relaxed if no force is over 0.15 eV/Å. A learned potential proposes how the ions follow a strain or a field, and directions in which it slides are pinned. That can leave one cell's modulus a fifth too high. The moduli are Voigt's averages, an upper bound. Neighbours are counted within 1.32 times the cation's usual distance to its three nearest anions, and their means are over the cations. The mean bond length averages each kind of bond's median. The formation energy is from the elements' crystals and molecules, whose runs had their own cutoff and k-meshes, with no correction. The electrons' responses are plain r²SCAN's. The spectrum is of independent electrons on a finer mesh, with the empty bands raised by HSE06's shift. Tauc's line is fitted where α is 30,000 to 200,000 per cm, and no gap is given where it ends well below the cells' lowest transitions. The index is at 633 nm, from ε∞ in a finite field, with that spectrum's dispersion.", "check_against_measurements": {"summary": "Against measurements on dense films and bulk glasses of oxides and oxynitrides, this method's mean error, and its root-mean-square error in a change, were: density 1% low and 5% (45 cases); Young's modulus 18% low and 21% (29 cases); index 1% high and 3% (34 cases); dielectric constant κ 3% low and 37% (76 cases); Tauc gap 13% low and 23% (31 cases, and 1 with no value). Over amorphous materials of all sorts, they were 1% high and 2% for 50 bond lengths, and 1% high and 13% for 53 coordination numbers. No formation energy or thermal conductivity was compared.", "properties": {"density": {"bar": "met", "least_change_taken_as_resolved": "12%"}, "Young's modulus": {"bar": "missed, with an error in a change of 21% (23% among films), against a bar of 11% and 64% for predicting no change", "least_change_taken_as_resolved": "26%"}, "refractive index": {"bar": "missed, with an error in a change of 4.1% among films, against a bar of 3.5% and 19% for predicting no change", "least_change_taken_as_resolved": "7%"}, "dielectric constant κ": {"bar": "missed, with an error in a change of 37% (45% among films), against a bar of 15% and 90% for predicting no change", "least_change_taken_as_resolved": "45%"}, "Tauc gap": {"bar": "missed, with an error in a change of 23%, against a bar of 9% and 39% for predicting no change", "least_change_taken_as_resolved": "26%"}, "mean bond length": {"bar": "missed, with an error in a change of 2.7% among films, against a bar of 2% and 22% for predicting no change", "least_change_taken_as_resolved": "4%"}, "mean coordination number": {"bar": "missed, with an error in a change of 13% (15% among films), against a bar of 10% and 69% for predicting no change", "least_change_taken_as_resolved": "17%"}}}, "atoms_in_the_cell": {"Al": 28, "O": 62, "Si": 10}, "density_g_per_cm3": 3.085, "youngs_modulus_gpa": 143.91, "mean_coordination": 4.553, "mean_bond_length_angstrom": 1.777, "formation_energy_ev_per_atom": -3.133, "static_dielectric_constant": 7.743, "refractive_index": 1.65, "tauc_gap_ev": 5.905, "bulk_modulus_gpa": 115.395, "shear_modulus_gpa": 55.686, "electronic_dielectric_constant": 2.688, "hse06_gap_between_levels_at_gamma_ev": 5.952, "failures": [], "structure_from_the_learned_potential": {"cubic_cell_side_angstrom": 10.334, "positions_angstrom": {"Al": [[7.636, 4.344, 9.21], [9.65, 5.851, 7.915], [6.56, 9.862, 8.033], [5.05, 5.885, 5.228], [10.024, 0.222, 4.566], [2.5, 2.952, 7.53], [5.04, 8.524, 0.094], [4.822, 4.902, 8.33], [9.695, 9.29, 8.565], [6.288, 2.391, 1.518], [1.624, 7.018, 1.398], [10.016, 3.267, 5.82], [7.618, 0.217, 10.271], [5.057, 2.864, 4.34], [1.063, 0.603, 7.229], [4.371, 10.261, 2.655], [4.237, 7.978, 7.298], [1.568, 4.301, 10.329], [9.125, 5.947, 0.738], [7.542, 7.831, 6.559], [9.703, 8.979, 1.516], [3.522, 4.344, 1.982], [8.22, 2.286, 3.954], [2.514, 9.44, 9.897], [7.73, 6.886, 3.402], [5.707, 2.173, 8.405], [1.099, 8.213, 6.682], [7.163, 4.447, 6.271]], "O": [[2.738, 0.081, 3.31], [2.721, 1.226, 6.984], [9.078, 9.475, 10.261], [10.084, 7.607, 7.762], [5.297, 2.339, 10.183], [9.146, 3.641, 8.386], [4.195, 3.219, 8.07], [10.184, 5.045, 6.26], [4.512, 1.376, 5.042], [5.252, 4.492, 1.712], [9.928, 0.815, 8.277], [3.039, 0.84, 9.872], [4.015, 8.605, 8.977], [8.195, 9.208, 7.555], [10.161, 7.225, 1.304], [7.187, 1.135, 8.788], [6.071, 5.244, 9.695], [5.255, 0.7, 7.413], [1.239, 9.585, 1.005], [0.527, 9.849, 5.945], [9.139, 6.001, 3.895], [2.457, 7.217, 7.41], [1.325, 9.48, 8.34], [8.246, 3.336, 5.463], [6.586, 3.756, 7.853], [7.547, 6.013, 1.631], [0.729, 7.315, 5.235], [1.118, 4.85, 4.114], [5.214, 7.065, 0.997], [4.552, 1.588, 1.945], [2.561, 3.994, 6.14], [3.454, 6.018, 4.609], [7.316, 0.981, 1.414], [2.079, 7.569, 10.103], [0.892, 5.568, 8.991], [0.629, 2.446, 7.041], [9.781, 2.029, 0.031], [2.217, 5.381, 1.38], [2.114, 7.888, 2.771], [5.81, 9.694, 3.462], [5.959, 8.45, 7.062], [9.096, 2.852, 2.587], [6.445, 9.297, 9.772], [8.09, 8.592, 2.482], [2.888, 3.163, 0.812], [5.611, 4.177, 5.419], [6.258, 6.431, 4.165], [8.215, 0.436, 4.205], [8.593, 5.877, 9.408], [3.608, 9.274, 6.194], [3.498, 3.67, 3.643], [10.102, 1.941, 4.672], [4.868, 6.174, 7.021], [7.861, 6.044, 6.818], [7.655, 3.508, 0.502], [0.138, 9.683, 3.099], [1.409, 3.021, 9.085], [3.989, 9.415, 1.147], [10.141, 4.437, 0.81], [3.342, 5.41, 9.205], [6.511, 2.625, 3.349], [7.793, 8.334, 4.857]], "Si": [[9.173, 3.096, 1.057], [6.025, 5.72, 0.948], [10.174, 2.395, 8.753], [0.091, 5.936, 4.832], [2.223, 6.519, 8.859], [2.622, 4.664, 4.715], [3.827, 1.856, 0.449], [1.733, 9.43, 2.589], [4.038, 0.489, 6.299], [7.352, 9.456, 3.714]]}}, "structure_relaxed_by_dft": {"cubic_cell_side_angstrom": 10.296, "positions_angstrom": {"Al": [[7.606, 4.337, 9.18], [9.614, 5.819, 7.89], [6.543, 9.826, 7.997], [5.016, 5.871, 5.196], [9.981, 0.214, 4.552], [2.49, 2.943, 7.513], [5.014, 8.503, 0.104], [4.806, 4.879, 8.299], [9.667, 9.25, 8.522], [6.274, 2.393, 1.514], [1.625, 6.998, 1.41], [9.995, 3.257, 5.79], [7.603, 0.219, 10.232], [5.043, 2.856, 4.312], [1.065, 0.599, 7.197], [4.345, 10.24, 2.664], [4.221, 7.946, 7.271], [1.569, 4.289, 10.295], [9.095, 5.926, 0.742], [7.518, 7.795, 6.538], [9.66, 8.944, 1.506], [3.505, 4.325, 1.983], [8.198, 2.275, 3.945], [2.497, 9.413, 9.856], [7.691, 6.857, 3.379], [5.692, 2.162, 8.377], [1.104, 8.178, 6.646], [7.136, 4.424, 6.249]], "O": [[2.713, 0.113, 3.313], [2.715, 1.226, 6.944], [9.048, 9.434, 10.214], [10.054, 7.574, 7.73], [5.29, 2.324, 10.148], [9.108, 3.644, 8.354], [4.179, 3.198, 8.049], [10.145, 5.03, 6.24], [4.513, 1.363, 5.007], [5.235, 4.46, 1.709], [9.886, 0.806, 8.234], [3.026, 0.844, 9.813], [3.998, 8.576, 8.946], [8.169, 9.174, 7.518], [10.13, 7.199, 1.307], [7.175, 1.134, 8.751], [6.042, 5.233, 9.659], [5.241, 0.695, 7.382], [1.228, 9.566, 0.997], [0.531, 9.802, 5.918], [9.101, 5.975, 3.861], [2.451, 7.187, 7.38], [1.327, 9.444, 8.307], [8.224, 3.317, 5.447], [6.555, 3.746, 7.827], [7.516, 5.991, 1.625], [0.738, 7.285, 5.198], [1.093, 4.795, 4.098], [5.174, 7.045, 1.01], [4.537, 1.593, 1.948], [2.553, 3.996, 6.137], [3.421, 5.996, 4.569], [7.297, 0.973, 1.417], [2.067, 7.547, 10.074], [0.885, 5.544, 8.962], [0.632, 2.439, 7.021], [9.74, 2.006, 0.023], [2.212, 5.365, 1.386], [2.123, 7.877, 2.772], [5.772, 9.654, 3.464], [5.936, 8.417, 7.033], [9.085, 2.832, 2.585], [6.423, 9.265, 9.739], [8.051, 8.556, 2.463], [2.873, 3.152, 0.81], [5.583, 4.164, 5.397], [6.213, 6.409, 4.122], [8.178, 0.436, 4.204], [8.558, 5.866, 9.38], [3.591, 9.231, 6.156], [3.48, 3.639, 3.637], [10.086, 1.926, 4.657], [4.84, 6.149, 6.991], [7.826, 6.018, 6.793], [7.626, 3.495, 0.506], [0.12, 9.642, 3.085], [1.406, 3.011, 9.058], [3.962, 9.401, 1.148], [10.109, 4.419, 0.804], [3.33, 5.38, 9.18], [6.503, 2.626, 3.336], [7.762, 8.29, 4.835]], "Si": [[9.147, 3.075, 1.057], [5.994, 5.703, 0.953], [10.134, 2.386, 8.71], [0.085, 5.91, 4.806], [2.215, 6.495, 8.83], [2.603, 4.635, 4.698], [3.814, 1.848, 0.444], [1.721, 9.416, 2.582], [4.026, 0.484, 6.265], [7.317, 9.421, 3.701]]}}, "run_times": ["melt and quench on the learned potential PET-MAD-S 1.6 (with VASP's single points, to correct its pressure), 6 runs (97 to 100 atoms): 4,912 to 6,642 s each on 4 vCPUs (AMD EPYC, Intel Xeon).", "r²SCAN+rVV10 relaxation in VASP, 6 runs (97 to 100 atoms): 165 to 815 s each on 16 vCPUs (AMD EPYC, Intel Xeon).", "r²SCAN response to a field in VASP, 4 runs (100 atoms): 798 to 1,053 s each on 16 vCPUs (AMD EPYC).", "r²SCAN response to a field in VASP (again, by damped steps, as the Born charges had missed their sum rule) (100 atoms): 676 s on 16 vCPUs (Intel Xeon).", "r²SCAN+rVV10 force constants in VASP, 4 runs (100 atoms): 365 to 678 s each on 16 vCPUs (AMD EPYC).", "r²SCAN+rVV10 elastic constants in VASP, 6 runs (97 to 100 atoms): 517 to 999 s each on 16 vCPUs (AMD EPYC, Intel Xeon).", "HSE06 levels in VASP, 4 runs (100 atoms): 101 to 207 s each on 16 vCPUs (AMD EPYC, Intel Xeon).", "r²SCAN optical spectrum in VASP, 4 runs (100 atoms): 263 to 502 s each on 16 vCPUs (AMD EPYC, Intel Xeon)."]}